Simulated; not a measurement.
{"formula": "Ni2Pt3Zn", "space_group": "P4/mmm", "property": "plasma frequency and Fermi velocity", "method": {"name": "r²SCAN", "program": "The DFT code and BoltzTraP2 26.3.1", "known_error": "In our tests on 28 metals, its plasma frequencies missed the measured ones by 13% in the median and were mostly too high, most of all in the magnets Fe and FeSn, at 1.7 and 2.6 times the measured."}, "notes": ["BoltzTraP2 interpolated the bands from 255 irreducible k-points. The sums over the Fermi surface are at 300 K, without spin–orbit coupling. The plasma frequency is Drude's, unscreened. All electrons are taken to have one mean free path λ, which isn't calculated. Correlations that make electrons heavier are left out.", "These are the figures of the magnetic order that is given, and can change much with that order.", "The remaining notes are on the crystal's structure and ground state.", "r²SCAN can give a metal moments that are too large, or that the real one lacks, and can choose the wrong order."], "caution": "The crystal's structure or ground state is in some doubt; see the notes after the results.", "structure": {"cell": {"a": 2.758, "c": 10.63}, "sites": [["Ni", "2g", 0, 0, 0.1636], ["Pt", "1c", 0.5, 0.5, 0], ["Pt", "2h", 0.5, 0.5, 0.328], ["Zn", "1b", 0, 0, 0.5]], "relaxed_in": "r²SCAN", "starting_structure": "a calculated one from the Alexandria database"}, "values": {"plasma_frequency_eV": 6.07, "rms_fermi_velocity_1e5_m_per_s": 4.99, "resistivity_times_mean_free_path_1e-16_ohm_m2": 8.65, "lowest_plasma_frequency_eV": 5.36, "highest_plasma_frequency_eV": 6.39, "resistivity_times_mean_free_path_along_best_axis_1e-16_ohm_m2": 7.39, "resistivity_times_mean_free_path_along_worst_axis_1e-16_ohm_m2": 13.1, "spin_polarisation_of_current_percent": 44}, "ground_state": {"method": "r²SCAN", "program": "dft", "energy_above_hull_meV_per_atom": 19, "magnetic_order": "ferromagnetic", "kind_of_order_is_decided_in_this_method": false}, "notes_on_the_results": {"notes": ["The plasma frequency is 6.39 eV in the ab plane and 5.36 along c, with a root mean square of 6.07.", "The resistivity times λ is 7.39 × 10⁻¹⁶ Ω m² in the ab plane and 13.1 along c, with a harmonic mean of 8.65.", "The mean plasma frequency is 5.15 eV for the majority spin and 3.21 eV for the minority spin, which add in squares. In these sums the two spins have 0.16 and 0.61 states per eV and atom, with root-mean-square velocities of 9.39 and 2.96 × 10⁵ m/s. With one relaxation time, the current's spin polarisation is 44%, in favour of the majority spin.", "The remaining notes are on the crystal's structure and ground state.", "The magnetic order is undecided, since the lowest states are too close to rank with confidence."]}, "run_times": {"this_property": ["r²SCAN single point with band energies, 3 runs (6 atoms, 1,296 k-points, spin-polarised): from 12 s (bands at 98 k-points) to 17 s (bands at 320 k-points) on 16 vCPUs (AMD EPYC), summing to 45 s.", "BoltzTraP2, band interpolation and Boltzmann transport, 2 runs (6 atoms, 20 bands): 31 s (255 irreducible k-points) and 36 s (98 irreducible k-points) on 4 vCPUs (AMD EPYC).", "Together these used 16 vCPU-minutes."]}}